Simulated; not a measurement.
{"formula": "LiRuCl6", "space_group": "C2/m", "property": "Mössbauer parameters", "of": {"nucleus": "99Ru"}, "method": {"name": "r²SCAN+rVV10", "program": "dft", "known_error": "In our tests its isomer shifts missed 11 measured ones by 0.06 mm/s on average, of a range of 1.9."}, "notes": ["The parameters are for atoms at rest. Velocities are for the γ ray of 89.4 keV. The coupling is eQVzz, for the excited level's tabulated quadrupole moment Q of +231 mb (Stone, IAEA, INDC(NDS)-0833, 2021).", "The hyperfine field rests on the calculated magnetic order, leaves out its orbital and dipolar parts, which can be as large, and isn't given as a value. In our tests on two oxides, with parallel spins, it was 0.9 and 2.9 times the measured one.", "The isomer shift is against Ru metal, from the density at the nucleus by a straight line that is fitted to the measured shifts of 11 sites. Four of those are complex ions, which we calculated in salts of our own choice. We haven't compared this nucleus's calculated couplings with measured ones.", "The gradients are those of the magnetic state, whose order, uneven filling of the orbitals or slight distortion can give a site a gradient or an asymmetry that the structure's symmetry forbids.", "The gradient at Ru depends on how its open d shell is filled, which spin–orbit coupling, left out here, can change. In our tests on four salts of Fe with nearly degenerate d orbitals, the splittings were mostly 1.6 to 3 times too large.", "The remaining notes are on the crystal's structure and ground state.", "Without a U, the gap in r²SCAN+rVV10 of a compound with moments on an open d shell can be several times too narrow.", "r²SCAN+rVV10 can choose the wrong magnetic order, or give one to a crystal that really has none."], "caution": "The crystal's structure or ground state is in some doubt; see the notes after the results.", "values": {"sites": {"Ru": {"isomer_shift_mm_per_s": -0.17, "quadrupole_coupling_mm_per_s": -0.21, "Vzz_1e21_V_per_m2": -2.68, "asymmetry": 0.41, "Vzz_axis": "towards a neighbouring Cl", "contact_hyperfine_field_T": null}}}, "structure": {"cell": {"a": 6.11, "b": 10.431, "c": 6.034, "beta": 110.7}, "sites": [["Li", "2a", 0, 0, 0], ["Ru", "2d", 0, 0.5, 0.5], ["Cl", "4i", 0.2683, 0, 0.7252], ["Cl", "8j", 0.2333, 0.3432, 0.7415]], "relaxed_in": "r²SCAN+rVV10", "starting_structure": "a calculated one from the Alexandria database"}, "ground_state": {"method": "r²SCAN+rVV10", "program": "dft", "energy_above_hull_meV_per_atom": 25, "magnetic_order": "antiferromagnetic"}, "notes_on_the_results": {"notes": ["At Ru the calculation gives a contact hyperfine field of size 41.3 T.", "By Löwdin's projections, Ru's d orbitals hold 6.40 electrons, and dxy + dx²−y² − (dxz + dyz)/2 − dz² is −0.06, with z along the axis of Vzz. These counts move charge from anions to cations, so they compare only between sites with like neighbours, and to about 0.03 electron. A positive imbalance makes Vzz more positive, but uneven p orbitals, which aren't counted, often outweigh it.", "The remaining notes are on the crystal's structure and ground state.", "In its magnetic order, a distortion strains the crystal by up to 0.2% and shifts atoms by up to 0.01 Å, which is averaged out in the structure that is given.", "The ground state leaves out spin–orbit coupling, which is strong on Ru, and can change or remove the moments, and with them the order and any gap."]}, "run_times": {"this_property": ["r²SCAN+rVV10 single point with electric field gradients (16 atoms, 108 k-points, spin-polarised): 25 s on 16 vCPUs (Intel Xeon).", "r²SCAN+rVV10 single point (16 atoms, 108 k-points, spin-polarised): 41 s on 16 vCPUs (Intel Xeon).", "Together these used 18 vCPU-minutes."]}}